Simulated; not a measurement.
{"material": "amorphous SiO₂/largely crystalline HfO₂ with an oxide layer of Nb, at 10.9×10¹⁴ cations/cm²", "family": "thinner and thicker dipole layers between amorphous silica and largely crystalline hafnia", "design": {"dopant": "Nb", "codopant": null, "share": 50, "cations": 12}, "added_cations_1e14_per_cm2": {"Nb": 10.88}, "method": "Learned potentials made this structure. NEP89 quenched the two films, and PET-MAD relaxed them, and then, with every mass set to 25 u, melted the middle of the stack at 5000 K, held it at 3200 K for 4.5 ps, cooled it to 1400 K in 9 ps and then to 100 K, and relaxed it. r²SCAN at 500 eV (PAW, Γ point, dipole correction) then relaxed it for up to 12 steps, towards 0.12 eV/Å. Atoms tagged 0 stayed where the potentials put them, and those tagged 2 moved as one body. The undoped stacks' and crystalline oxides' values were calculated beforehand in the DFT code, with the same PAW files. A threshold shift is the vacuum step of a blank, which is the same stack with a layer of HfO₂, less this stack's. The blank's layer has as many cations as this one. What HSE06 adds to the blank is taken from a blank with eight. No cell was tested for whether bonds still join the silica to the hafnia.", "check_against_measurements": "At this dose the method failed its check. With La, Al and Y, mean shifts from the blank were 0.37 V off, where predicting no shift gives 0.29, though the three came out in the measured order. From the stack with no layer, which wasn't the check's zero, they were 0.20 V off. The measured values were interpolated or scaled from other doses, and the other elements and quantities are unchecked at this one. No measured shift was compared for Nb.", "limits": "There is no silicon channel, gate metal or fixed charge, and the layer was put at the interface by hand. The potentials have no explicit long-range electrostatics. PET-MAD's energies favour large dipoles more than r²SCAN's do, so it probably exaggerates differences between layers. The slab's free faces can set its gap. The melt's height is fixed by an assumed volume for each oxide, which the added thickness mostly repeats.", "note": "This is one small glass. Its step scatters from glass to glass by 0.6 to 1.2 V, depending on the layer, so only the mean of many is a prediction. A state's shares are as the DFT code divides it among the atoms, and another division would give other shares.", "zero_of_the_shifts": "The blank only adds HfO₂ to HfO₂, which should shift nothing, yet its vacuum step lies 0.41 ± 0.05 V from that of the stack with no layer, for an unknown cause. So the zero of these shifts is unsure by about that much, and those from the blank were mostly more negative than the measured ones.", "threshold_shift_of_all_cells_V": {"mean": -0.447, "standard_error": 0.063, "cells": 127, "mean_from_the_stack_with_no_layer": -0.03}, "r2SCAN": {"vacuum_step_hafnia_less_silica_eV": -1.023, "slab_gap_eV": 2.97, "highest_filled_state_shares": {"O": 0.95, "Si": 0.0, "Hf": 0.05, "Nb": 0.0}, "lowest_empty_state_shares": {"O": 0.32, "Si": 0.01, "Hf": 0.01, "Nb": 0.65}, "threshold_shift_V": -0.969, "largest_force_left_eV_per_angstrom": 0.083, "dopants": {"Nb": {"effective_coordination_number": 4.78, "oxygen_bond_angstrom": 1.935, "share_of_its_oxygens_on_Si": 0.2, "share_of_its_oxygens_on_Hf": 0.59}}, "Si_O_Si_bridges": 43, "oxygens_on_one_Si": 10, "O_O_bonds": 0}, "structure_from_the_learned_potentials": {"cell_angstrom": [10.5, 10.5, 32.0], "elements": "O O Si O Si Si Si O O O O Si O O O O O O O Si O Si O Si O Si Si O O Si O Si O O O O O Si O O Si O Si Si O O Si O O O O Si Si O O O Si O Si O O O O O O O O Si O Si Si O Hf O O Hf O Hf O O Hf O Hf O O O O O Hf Hf O O Hf O O O O Hf O O Hf O O O O O O O Hf Hf O O O O Hf O Hf O Hf Hf O O Hf Hf Hf O O Hf O O Hf O Hf O O O O Hf O Hf O O O O O O Nb O Nb O Nb O Nb Nb O O O Nb O O Nb O O O O O O Nb O O O O Nb Nb Nb O O Nb O O O O O O O O", "tags": "011100011011011010010101011011011011110001000101111110110001100010011101221111111222212112211211212112111122122121222221122211212222211122112121111111111111111111111111111111111111111111", "positions_angstrom": [[1.367, 3.552, 9.247], [0.235, 1.524, 10.694], [6.785, 5.134, 9.838], [2.616, 5.936, 17.292], [2.68, 0.043, 7.452], [1.785, 3.06, 7.75], [7.221, 2.867, 6.135], [3.858, 9.068, 13.496], [1.164, 7.778, 11.342], [1.906, 1.447, 7.683], [6.91, 9.129, 11.61], [4.027, 7.782, 12.522], [5.672, 4.278, 8.838], [10.147, 9.59, 12.19], [5.387, 7.157, 13.216], [3.459, 10.0, 8.798], [3.823, 1.232, 12.959], [0.466, 3.497, 6.825], [2.461, 7.602, 8.777], [2.749, 1.195, 14.155], [6.526, 1.433, 5.734], [1.28, 6.766, 12.564], [8.234, 2.994, 7.488], [6.928, 10.454, 10.65], [9.153, 5.465, 6.758], [7.574, 7.624, 11.488], [9.388, 1.734, 11.634], [6.089, 9.77, 6.968], [8.11, 1.052, 10.917], [4.13, 9.309, 15.088], [8.081, 5.749, 9.076], [10.389, 8.647, 10.912], [3.014, 1.78, 10.488], [5.876, 3.805, 6.348], [1.387, 0.588, 13.559], [2.88, 6.646, 12.799], [6.542, 6.547, 10.745], [1.552, 2.511, 10.548], [10.291, 7.312, 8.071], [7.688, 7.738, 7.546], [4.943, 3.433, 7.659], [9.426, 1.188, 13.19], [8.811, 6.591, 7.878], [9.366, 3.856, 6.605], [3.839, 0.305, 6.304], [3.951, 8.273, 10.962], [5.399, 0.698, 6.7], [5.48, 0.709, 10.859], [9.438, 3.346, 11.94], [6.422, 4.719, 13.517], [0.296, 4.102, 14.172], [0.273, 4.039, 12.563], [6.349, 3.565, 12.359], [5.242, 8.067, 8.758], [7.124, 4.063, 11.017], [1.584, 3.276, 11.984], [3.756, 8.474, 9.329], [8.5, 3.417, 5.216], [6.584, 8.789, 8.135], [4.894, 3.182, 11.75], [0.427, 5.523, 12.013], [1.533, 9.385, 7.155], [3.312, 3.668, 7.448], [7.314, 9.8, 9.184], [5.62, 9.596, 15.651], [0.505, 9.265, 9.548], [5.182, 1.82, 7.891], [10.411, 10.442, 13.541], [6.84, 2.247, 13.221], [4.312, 1.686, 11.483], [1.046, 8.33, 8.334], [8.991, 7.844, 10.671], [8.346, 9.609, 25.25], [4.848, 0.545, 26.777], [8.731, 5.671, 15.021], [7.976, 1.31, 19.732], [10.039, 8.024, 21.396], [3.151, 3.237, 22.407], [10.269, 2.012, 15.776], [8.338, 9.477, 23.103], [10.0, 0.292, 16.832], [10.093, 5.477, 24.968], [1.341, 4.358, 25.254], [3.096, 0.221, 24.965], [3.094, 5.469, 24.959], [6.882, 0.08, 18.41], [10.096, 0.226, 24.957], [1.428, 9.433, 23.109], [10.092, 8.737, 19.366], [6.596, 6.945, 26.35], [1.344, 0.543, 26.778], [0.934, 9.927, 17.943], [0.545, 2.87, 19.343], [1.341, 2.986, 26.728], [1.431, 2.655, 21.102], [4.196, 3.598, 20.671], [4.841, 2.987, 26.732], [5.159, 7.691, 20.084], [3.093, 2.943, 24.772], [1.162, 4.772, 19.446], [6.38, 3.119, 22.621], [8.343, 5.797, 26.784], [6.2, 9.248, 20.909], [1.27, 3.991, 23.162], [1.396, 7.69, 19.095], [3.523, 0.594, 20.293], [10.094, 8.2, 24.771], [6.595, 8.198, 24.767], [6.858, 8.045, 22.645], [10.095, 6.947, 26.356], [4.845, 5.796, 26.773], [1.703, 6.645, 22.756], [10.096, 2.95, 24.77], [8.183, 6.698, 23.112], [3.096, 6.942, 26.347], [3.095, 8.195, 24.763], [10.096, 1.694, 26.352], [6.597, 0.226, 24.96], [6.596, 1.692, 26.355], [3.076, 8.003, 22.698], [9.786, 5.156, 21.547], [8.346, 0.544, 26.778], [1.345, 9.609, 25.249], [3.095, 1.692, 26.356], [10.162, 9.964, 22.194], [4.766, 4.286, 23.156], [8.344, 8.239, 26.724], [4.999, 0.24, 21.58], [4.844, 8.237, 26.721], [8.347, 2.985, 26.726], [4.844, 4.354, 25.253], [6.596, 5.473, 24.962], [8.345, 4.361, 25.256], [7.352, 4.931, 18.732], [9.562, 6.636, 19.122], [1.036, 9.971, 20.42], [1.347, 8.237, 26.722], [4.846, 9.608, 25.249], [10.011, 1.419, 22.525], [10.181, 6.68, 22.819], [1.347, 5.796, 26.779], [6.487, 2.521, 19.052], [6.59, 2.947, 24.775], [10.347, 4.422, 17.294], [6.746, 4.377, 21.089], [3.244, 0.151, 15.325], [4.218, 6.854, 17.229], [5.545, 6.211, 15.9], [6.981, 9.322, 17.089], [7.848, 3.313, 15.804], [6.686, 6.394, 14.366], [4.846, 5.926, 18.973], [9.561, 7.395, 15.13], [0.859, 6.119, 18.251], [9.004, 10.18, 20.402], [1.778, 2.3, 17.856], [4.804, 9.487, 23.15], [2.592, 9.789, 19.27], [3.829, 8.314, 18.501], [7.175, 7.02, 20.627], [3.394, 1.995, 16.961], [3.551, 8.035, 15.882], [8.939, 9.187, 17.644], [10.099, 9.634, 14.925], [9.549, 1.553, 18.373], [7.721, 7.948, 15.486], [0.032, 7.081, 16.606], [6.931, 1.85, 15.13], [6.187, 7.955, 18.012], [8.338, 3.677, 23.136], [7.978, 7.141, 12.988], [3.543, 0.374, 17.844], [9.729, 3.768, 15.704], [10.109, 3.226, 22.424], [8.177, 5.532, 20.211], [0.5, 7.273, 13.882], [4.945, 7.11, 22.078], [5.44, 3.987, 19.326], [6.743, 1.433, 21.497], [2.691, 2.474, 15.156], [9.264, 2.924, 20.487], [5.331, 1.935, 15.888], [7.939, 0.472, 15.907], [4.501, 1.81, 22.743], [4.285, 3.412, 17.856], [3.43, 8.691, 20.82]]}, "structure_after_r2SCAN": {"cell_angstrom": [10.5, 10.5, 32.0], "elements": "O O Si O Si Si Si O O O O Si O O O O O O O Si O Si O Si O Si Si O O Si O Si O O O O O Si O O Si O Si Si O O Si O O O O Si Si O O O Si O Si O O O O O O O O Si O Si Si O Hf O O Hf O Hf O O Hf O Hf O O O O O Hf Hf O O Hf O O O O Hf O O Hf O O O O O O O Hf Hf O O O O Hf O Hf O Hf Hf O O Hf Hf Hf O O Hf O O Hf O Hf O O O O Hf O Hf O O O O O O Nb O Nb O Nb O Nb Nb O O O Nb O O Nb O O O O O O Nb O O O O Nb Nb Nb O O Nb O O O O O O O O", "tags": "011100011011011010010101011011011011110001000101111110110001100010011101221111111222212112211211212112111122122121222221122211212222211122112121111111111111111111111111111111111111111111", "positions_angstrom": [[1.367, 3.552, 9.247], [0.126, 1.513, 10.569], [6.771, 5.142, 9.819], [2.292, 5.902, 17.023], [2.68, 0.043, 7.452], [1.785, 3.06, 7.75], [7.221, 2.867, 6.135], [3.696, 9.106, 13.34], [1.105, 7.798, 11.351], [1.906, 1.447, 7.683], [6.911, 9.126, 11.596], [3.945, 7.77, 12.474], [5.672, 4.278, 8.838], [9.948, 9.58, 12.068], [5.32, 7.205, 13.144], [3.459, 10.0, 8.798], [3.718, 1.233, 12.876], [0.466, 3.497, 6.825], [2.461, 7.602, 8.777], [2.556, 1.192, 13.984], [6.526, 1.433, 5.734], [1.23, 6.719, 12.507], [8.234, 2.994, 7.488], [6.871, 10.443, 10.629], [9.153, 5.465, 6.758], [7.543, 7.605, 11.46], [9.29, 1.762, 11.512], [6.089, 9.77, 6.968], [7.983, 1.117, 10.831], [3.943, 9.339, 14.927], [8.081, 5.749, 9.076], [10.319, 8.612, 10.855], [2.906, 1.686, 10.414], [5.876, 3.805, 6.348], [1.243, 0.518, 13.363], [2.822, 6.619, 12.775], [6.5, 6.546, 10.709], [1.474, 2.456, 10.505], [10.291, 7.312, 8.071], [7.688, 7.738, 7.546], [4.943, 3.433, 7.659], [9.306, 1.211, 13.061], [8.811, 6.591, 7.878], [9.366, 3.856, 6.605], [3.839, 0.305, 6.304], [3.92, 8.238, 10.926], [5.399, 0.698, 6.7], [5.386, 0.624, 10.816], [9.375, 3.369, 11.806], [6.202, 4.681, 13.389], [0.094, 4.126, 14.083], [0.205, 4.009, 12.482], [6.207, 3.526, 12.248], [5.242, 8.067, 8.758], [7.071, 4.047, 10.979], [1.494, 3.145, 11.985], [3.756, 8.474, 9.329], [8.5, 3.417, 5.216], [6.584, 8.789, 8.135], [4.786, 3.134, 11.568], [0.494, 5.449, 11.866], [1.533, 9.385, 7.155], [3.312, 3.668, 7.448], [7.314, 9.8, 9.184], [5.437, 9.688, 15.411], [0.505, 9.265, 9.548], [5.182, 1.82, 7.891], [10.245, 10.433, 13.396], [6.675, 2.199, 13.097], [4.216, 1.623, 11.386], [1.046, 8.33, 8.334], [8.946, 7.777, 10.597], [7.952, 9.494, 24.945], [4.454, 0.429, 26.472], [8.484, 5.609, 14.93], [7.672, 1.267, 19.519], [9.648, 7.964, 21.144], [2.776, 3.083, 22.106], [10.021, 1.982, 15.584], [7.957, 9.376, 22.812], [9.754, 0.247, 16.644], [9.699, 5.362, 24.663], [0.947, 4.242, 24.949], [2.702, 0.106, 24.66], [2.7, 5.353, 24.654], [6.624, 0.021, 18.197], [9.702, 0.111, 24.652], [1.032, 9.336, 22.819], [9.768, 8.64, 19.147], [6.201, 6.829, 26.045], [0.949, 0.428, 26.473], [0.688, 9.832, 17.692], [0.216, 2.85, 19.055], [0.947, 2.87, 26.423], [1.051, 2.559, 20.82], [3.923, 3.419, 20.406], [4.446, 2.871, 26.427], [4.825, 7.611, 19.825], [2.699, 2.827, 24.467], [1.012, 4.713, 19.265], [5.976, 3.034, 22.324], [7.948, 5.681, 26.479], [5.848, 9.164, 20.63], [0.904, 3.883, 22.871], [1.1, 7.616, 18.918], [3.094, 0.577, 20.104], [9.7, 8.084, 24.466], [6.2, 8.083, 24.462], [6.504, 7.929, 22.351], [9.701, 6.832, 26.051], [4.451, 5.68, 26.468], [1.333, 6.552, 22.44], [9.702, 2.835, 24.465], [7.813, 6.574, 22.823], [2.701, 6.826, 26.042], [2.701, 8.079, 24.458], [9.702, 1.578, 26.047], [6.202, 0.11, 24.655], [6.202, 1.576, 26.05], [2.705, 7.909, 22.404], [9.471, 5.096, 21.327], [7.952, 0.428, 26.473], [0.95, 9.493, 24.944], [2.701, 1.576, 26.051], [9.779, 9.928, 21.923], [4.36, 4.186, 22.848], [7.95, 8.123, 26.418], [4.614, 0.136, 21.305], [4.45, 8.121, 26.416], [7.953, 2.87, 26.42], [4.45, 4.238, 24.948], [6.202, 5.358, 24.657], [7.951, 4.245, 24.95], [7.074, 4.878, 18.452], [9.279, 6.532, 18.905], [0.67, 9.903, 20.173], [0.953, 8.122, 26.417], [4.452, 9.492, 24.944], [9.489, 1.377, 22.103], [9.82, 6.663, 22.59], [0.953, 5.68, 26.474], [6.221, 2.469, 18.718], [6.196, 2.831, 24.469], [10.075, 4.29, 17.216], [6.392, 4.301, 20.797], [3.005, 0.149, 15.186], [3.925, 6.77, 17.004], [5.326, 6.087, 15.745], [6.733, 9.27, 16.879], [7.602, 3.24, 15.642], [6.523, 6.314, 14.309], [4.563, 5.83, 18.708], [9.347, 7.36, 14.94], [0.6, 6.036, 18.09], [8.643, 10.082, 20.119], [1.466, 2.139, 17.641], [4.415, 9.379, 22.862], [2.258, 9.739, 19.029], [3.473, 8.186, 18.273], [6.827, 6.927, 20.35], [3.108, 1.902, 16.766], [3.409, 8.02, 15.662], [8.68, 9.118, 17.416], [9.909, 9.592, 14.747], [9.271, 1.464, 18.172], [7.48, 7.898, 15.335], [-0.239, 7.004, 16.428], [6.667, 1.771, 14.995], [5.829, 7.924, 17.729], [7.942, 3.607, 22.842], [7.944, 7.081, 12.939], [3.305, 0.269, 17.665], [9.471, 3.726, 15.566], [9.722, 3.197, 22.136], [7.858, 5.43, 19.958], [0.351, 7.147, 13.791], [4.568, 7.009, 21.791], [5.148, 3.897, 19.069], [6.356, 1.364, 21.193], [2.432, 2.465, 14.971], [8.894, 3.009, 20.148], [5.066, 1.91, 15.737], [7.733, 0.416, 15.73], [4.149, 1.692, 22.493], [3.94, 3.352, 17.624], [3.117, 8.674, 20.568]]}, "run_times": ["melt and quench of 2 cells with the learned potential PET-MAD, 64 runs (186 atoms): 3,165 to 6,610 s each on 4 vCPUs (AMD EPYC, Intel Xeon).", "r²SCAN relaxation, 128 runs (186 atoms): 113 to 1,153 s each on 16 vCPUs (AMD EPYC, Intel Xeon).", "HSE06 single point, 4 runs (186 atoms): 591 to 1,228 s each on 16 vCPUs (AMD EPYC, Intel Xeon)."]}